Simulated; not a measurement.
{"formula": "Sr3Ni2PuO9", "space_group": "P-3m1", "property": "relaxed structure and formation energy", "method": {"name": "r²SCAN+U (U = 2.4 eV on Ni and 1 eV on Pu)", "program": "dft", "known_error": "On 18 oxides and halides of Np and Pu in our tests, each left out of the fit of its elements' energies, it missed measured formation enthalpies by 0.04 eV per atom on average, but, partly against estimated enthalpies, it put some halides 0.05 to 0.27 too low."}, "notes": ["A learned potential took the relaxation's first steps, and DFT finished it. No distortion of lower symmetry was looked for, except any that an order of spins or orbitals brings, so the crystal may be unstable against one.", "The values with spin–orbit coupling rest on a further run, with no atom moved and the spins started along c. All the others leave it out.", "The hull is built from a list of measured and predicted phases of these elements, in the same method. Most of those were relaxed by a learned potential and then loosely by DFT, which in a few left the potential's cell as it was.", "The energies of the metals with a U, and of O₂, F₂ and Cl₂, each have a shift that is fitted to measured formation enthalpies.", "The density takes Pu's mass number as 244.", "The states at the Fermi level are averaged over about 0.1 eV.", "A label such as Sr1 counts that element's sites, in the structure's order.", "The formation energy is relative to fcc Sr (ferromagnetic in r²SCAN, unlike the real metal; the moments lower that metal by about 8 meV per Sr atom), Ni's fitted energy, Pu's fitted energy and O₂'s fitted energy.", "Our list of phases has no other structure of this formula, so none was compared.", "The moments on plutonium are the spins alone, without the orbital moment, which opposes the spin and is usually as large or larger. The real moments on plutonium, and their order, may be quite different, or they may vanish.", "Plutonium has no stable isotope, so this crystal is radioactive.", "The formation energy isn't corrected for spin–orbit coupling.", "r²SCAN+U can choose the wrong magnetic order, or give one to a crystal that really has none."], "caution": "Some of these results are doubtful; see the notes after them.", "structure": {"cell": {"a": 5.584, "c": 7.046}, "sites": [["Sr", "1a", 0, 0, 0], ["Sr", "2d", "1/3", "2/3", 0.2823], ["Ni", "2d", "1/3", "2/3", 0.8409], ["Pu", "1b", 0, 0, 0.5], ["O", "3e", 0.5, 0, 0], ["O", "6i", 0.1667, 0.8333, 0.6689]], "relaxed_in": "r²SCAN+U (U = 2.4 eV on Ni and 1 eV on Pu)", "before_relaxation": {"source": "a calculated one from the Alexandria database", "space_group": "P-3m1", "cell": {"a": 5.65, "c": 7.15}, "sites": [["Sr", "1a", 0, 0, 0], ["Sr", "2d", "1/3", "2/3", 0.2801], ["Ni", "2d", "1/3", "2/3", 0.84], ["Pu", "1b", 0, 0, 0.5], ["O", "3e", 0.5, 0, 0], ["O", "6i", 0.1652, 0.8348, 0.6667]]}}, "values": {"formation_energy_eV_per_atom": -2.381, "energy_above_hull_meV_per_atom": 43, "band_gap_eV": 0.0, "states_at_fermi_level_per_eV_per_atom": 0.13, "unenhanced_sommerfeld_coefficient_mJ_per_K2_per_mol_of_atoms": 0.31, "density_g_per_cm3": 6.71, "volume_Å3_per_atom": 12.68, "magnetic_order": "ferromagnetic", "kind_of_order_is_decided_in_this_method": true, "net_moment_μB_per_formula_unit": 4.0, "band_gap_with_spin_orbit_eV": 0.0, "states_at_fermi_level_with_spin_orbit_per_eV_per_atom": 0.13, "dimensions_of_bonding": 3, "is_polar": false, "nearest_neighbours_Å": {"Ni–O": 1.96, "Pu–O": 2.0, "Sr–O": 2.56}, "neighbours": {"Sr1": "12 O (6 at 2.79 and 6 at 2.84 Å) [SrO₁₂ cuboctahedron]", "Sr2": "12 O (3 at 2.56, 6 at 2.81 and 3 at 3.17 Å) and 1 Ni at 3.11 Å [SrO₁₂ cuboctahedron]", "Ni": "6 O (3 at 1.96 and 3 at 2.02 Å) [NiO₆ octahedron]", "Pu": "6 O at 2.00 Å [PuO₆ octahedron]", "O1": "2 Ni at 1.96 Å (180° apart) and 4 Sr (2 at 2.56 and 2 at 2.79 Å)", "O2": "1 Pu at 2.00 Å, 1 Ni at 2.02 Å and 4 Sr (2 at 2.81, 1 at 2.84 and 1 at 3.17 Å)"}, "shortest_distances_of_other_pairs_Å": {"Sr–Pu": 3.52, "Sr–Sr": 3.79, "Ni–Ni": 3.93}, "lowest_mixture_of_other_formulas": [{"formula": "Sr2PuO5", "space_group": "P2_1/c", "share_of_atoms": 0.533, "formation_energy_eV_per_atom": -3.068, "structure_is_by_analogy": true}, {"formula": "SrNiO3", "space_group": "Pnma", "share_of_atoms": 0.333, "formation_energy_eV_per_atom": -1.87, "structure_is_from": "our own calculations"}, {"formula": "NiO", "space_group": "Fm-3m", "share_of_atoms": 0.133, "formation_energy_eV_per_atom": -1.234, "structure_is_from": "the Materials Project"}], "energy_above_that_mixture_meV_per_atom": 43}, "notes_on_the_results": {"notes": ["Through its 12 O, Sr1 shares faces with 6 Sr, 6 Ni and 2 Pu, and corners with 12 Sr. Through its 12 O, Sr2 shares faces with 6 Sr, 5 Ni and 3 Pu, and corners with 12 Sr. Through its 6 O, Ni shares faces with 8 Sr, and corners with 3 Ni (Ni–O–Ni 180°) and 3 Pu. Through its 6 O, Pu shares faces with 8 Sr, and corners with 6 Ni.", "The Ni ions lie on a symmetry axis and, by a rough count from the net moment, may have their d level partly filled, and no run started from a Jahn–Teller distortion that alternates from ion to ion. So r²SCAN+U could have missed a gap that needs such a distortion, or an order of the orbitals or charges.", "Occupations of the d and f shells' natural orbitals, out of 1 for each spin, with U = 2.4 eV on Ni and 1 eV on Pu: Ni, majority 1.00 × 3, 0.91 × 2 and minority 0.99 × 3, 0.19 × 2; Pu, majority 0.99, 0.61, 0.57 × 2, 0.24 × 2, 0.22 and minority 0.29 × 2, 0.28, 0.20 × 2, 0.19, 0.00. These 5f orbitals are found without spin–orbit coupling, which would mix them, so the real states are combinations of them.", "The electrons with a U may settle in several states, and this is the lowest that a search found in this cell.", "Its electrons could fill whole bands, but these overlap the next by at least 0.77 eV.", "The crystal comes out as a metal with its U, which suits insulators: a U favours moments, and an order of charges or orbitals that would open a gap can be missed."]}, "run_times": {"relaxation_and_ground_state": ["The learned potential PET-OMat, first guess at the structure, which DFT may not use (15 atoms): 9 s on 4 vCPUs (Intel Xeon).", "r²SCAN+U single point, 12 runs (15 atoms): from 17 s (36 k-points, spin-polarised, light settings) to 60 s (144 k-points, spin-polarised, light settings) on 4 vCPUs, summing to 7.2 min.", "r²SCAN+U single point, 14 runs (spin-polarised): from 8 s (30 atoms, 72 k-points, light settings) to 12 min (60 atoms, 135 k-points) on 16 vCPUs, summing to 22 min.", "r²SCAN+U search for the lowest filling of the orbitals, 2 runs (15 atoms, 18 k-points, spin-polarised, light settings): 15 to 99 s each on 4 vCPUs (Intel Xeon).", "r²SCAN+U relaxation, 4 runs (spin-polarised): from 2.2 min (15 atoms, 288 k-points, 7 steps) to 34 min (60 atoms, 80 k-points, 13 steps) on 16 vCPUs, summing to 45 min.", "r²SCAN+U single point with band energies, 2 runs (15 atoms, 525 k-points, spin-polarised): 13 s (bands at 12 k-points) and 22 s (bands at 131 k-points) on 16 vCPUs (AMD EPYC).", "r²SCAN+U single point with density of states (15 atoms, 108 k-points, 864-point k-mesh for the density of states, spin-polarised): 12 s on 16 vCPUs (AMD EPYC).", "r²SCAN+U+SOC single point with density of states (15 atoms, 108 k-points, 864-point k-mesh for the density of states): 3.7 min on 16 vCPUs (Intel Xeon).", "Together these used 20 vCPU-hours."]}}